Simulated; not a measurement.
{"film": "amorphous Sn–Zn oxide (Sn:Zn = 1:2)", "defect": "one added H", "series": "Added H atoms in amorphous Sn–Zn oxide (Sn:Zn = 1:2), from site to site", "method": "Plane-wave PAW DFT in our DFT code, at the one k-point (¼, ¼, ¼) and at the film's own fixed lattice. r²SCAN found the structures, with the middle of a smooth cutoff at 330 eV in the searches and then at 540 eV. HSE06, DD-PBE0 and HISS are single points at those structures, at 510 eV. DD-PBE0 has 1/ε∞ = 0.269 of exact exchange, by the film's calculated ε∞, and HISS is a double range-separated hybrid. An even number of electrons was relaxed without spin, and then tested for a lower magnetic state in r²SCAN, but in the hybrids only at saddles with a narrow gap. \"HSE06, relaxed\" is no single point, but has each structure converged again in HSE06. At each charge DFT relaxed starting structures about the site, and for a full shell that stayed there a learned potential proposed more. The lowest form at the site was taken, which needn't be the lowest in the cell. Where hops were searched, it then settled, step by step, into any lower minimum that it reaches with its electrons kept, either over less than 0.2 eV or, if that minimum is no hop away, by a way no higher than its lowest hop. Values are for the settled form unless they say otherwise. H was searched throughout one sphere, of radius 3.5 Å about an O, so its forms lie at different places. At +1 it's a hydroxyl. At −1 it was searched as H⁻ on metal, and separately as a hydroxyl beside two electrons that metals trap within 4.2 Å of the H, and a level takes the lower of those in each method unless it says otherwise. That second search mostly began by drawing two metals together as the O between them made way, or by making room for a lone pair on any Sn, Sb or Ge. It had no learned potential, hops or settling, so how fast its form arises is unknown, and charge 0 wasn't started from it. A hop moves an O or H by over 1.5 Å to another site, or changes what an H is bonded to. It keeps any trapped electrons at every minimum and saddle on its way, and in r²SCAN has a barrier back of at least 0.15 eV. Its barrier is r²SCAN's highest saddle over the start, with no zero-point energy or correction for images. Where it has several, those within 0.1 eV of that one were tested too, and some lower ones, as where its prefactor is large. Its rate adds the waiting time over any of them that lengthens the wait by a quarter or more in some method. An untested one may still be the slowest. A rate is along that one way, and counts no time in any minimum but the start. A hop's end may fall further. A single hop may be undone, so these aren't the activation energies of diffusion. Climbing-image nudged elastic bands (NEBs) ran towards the likeliest neighbouring minima. A saddle was sought at each hump, and any that converged was relaxed down both sides, until saddles, or NEBs with no hump, joined the two ends, or a few rounds had run. The lowest hops found are given, with each sort of end in turn. Rates are from harmonic transition-state theory with quantum modes and no thermal expansion, times Skodje and Truhlar's tunnelling factor for a parabolic barrier. A prefactor is one saddle's rate divided by exp(−barrier/kT), so it includes the zero-point energy, which the barrier leaves out. Every method's rate has r²SCAN's prefactor, in which any other mode within 15 cm⁻¹ of zero counts as 15. The modes are the whole cell's, at the lower cutoff. Structures and charges are r²SCAN's. A metal counts as bonded to O and to H within 2.6 and 2.35 Å for Sn and 2.5 and 2.25 Å for Zn. A bond to O is broken or made if it passes that by 0.15 Å on both sides. Coordinates are in Å from the O, the vacant site, the H or the middle of two H.", "film's_making": "The film is modelled by 6 cubic and periodic cells of 154 atoms, with no surface and no hydrogen of their own. They're fully oxidised (Sn at +4, Zn at +2), so no cation dopes them, and they have no carriers. A learned potential cooled each from a melt, at 30 K/ps from 1,900 to 700 K, at no pressure. Its cations began mixed at random, and cells so small can't show whether they would separate. 1 more of this film's cells was dropped for beginning to crystallise. r²SCAN relaxed the cells to zero pressure, though a cube keeps a shear stress, mostly of 1 to 2 GPa, and aged them: it put a vacancy (neutral, and +2) or a proton at each O, or a hydride beside each metal atom, relaxed, undid that and relaxed again, and kept forms that were over 0.04 eV lower with no O–O or metal–metal bond. A wider search can still find lower ones. A sputtered or ALD film isn't made so, and its structure may differ.", "known_errors": "A random sample of defects was repeated, across some tens of amorphous oxides of In or Sn with various other cations. At the same structures, 55 r²SCAN barriers differed in VASP by 0.04 eV (root mean square; 5% of their mean). Against the RPA at the same structures, 227 barriers differed by 14% of their mean in r²SCAN, 8% in HSE06, 7% in DD-PBE0 and 18% in HISS (root mean squares). On average r²SCAN's were 7% lower, and HISS's 7% higher. The following tests are of the same methods in amorphous In–Ga–Zn oxides, and not in this film. At 34 sites r²SCAN's search was repeated with twice the effort and another seed. Of their 50 lowest barriers, 37 stayed within 0.05 eV. The rest moved by a median of 24%, and three several-fold, mostly as the defect began in another form. At the full cutoff and with opposite finite differences, 12 hops' r²SCAN prefactors moved by 0.08 of a decade (root mean square; 20%), but the harmonic approximation itself wasn't tested. Converged again in cells eight times as large, in r²SCAN at the lower cutoff, 61 barriers moved by 0.10 eV (root mean square; 12% of their mean), and most where the defect rearranges the film widely. Nine more had saddles whose filled level lay over r²SCAN's conduction edge or within 0.3 eV of it, and at least four of those ionised. Even with their electrons kept at the defect, the nine fell by 25% on average (17% in HSE06 at those structures), and two by over 75%. ", "lab_check": "Nothing that this method gives for defects in this film has been checked against measurements. Against six measured amorphous oxides with Sn or Mg, HSE06's gaps were on average 31% too narrow, and HISS's and DD-PBE0's 12 and 15% off (root mean squares). What follows is of the same method in oxides of In, Ga and Zn alone. We found no measurement of single hops in a film, or of H⁻'s, so only H⁺'s long-range diffusion was tested. For H⁺ in crystalline In₂O₃, HSE06's diffusivity at 450 °C was 6 times the measured one, within our bar of 30 times, but its activation energy was 44% (0.21 eV) too high, which misses our bar of 25%. In amorphous InGaZnO₄, HSE06's diffusivity (a geometric mean of eight cells) was off from four measured ones by a factor of 12 (from the logarithms' root mean square), within the bar of 30, being about 12 times too low at 100 °C and 19 times too high at 400. Its activation energy was 54% (0.44 eV) over the slope through those four, which misses the bar of 25%, and the other methods' were 46 to 68% over. The search was widened after the first comparison, in which HSE06 had a factor of 14 and 61%. The four are from one study, by way of a later paper's figure, of films rich in H whose ratio we took to be 1:1:1, and don't lie on one line: deuterium's slope up to 200 °C is 0.89 eV, and H's from 300 °C is 1.29. In crystalline ZnO, where we set no bar as measured slopes disagree, HSE06's diffusivity at 300 °C was about 85 times two measured ones, which traps may lower. Models of films' anneals and transistors' drift that were built on like calculations have missed their tests against measurements.", "cell": {"atoms": "Sn22 Zn44 O88", "side_Å": 12.62, "film's_density_g/cm³": 5.98}, "site": "cell 5, site 136, an O that was chosen at random, apart from its cell's others", "charges": [{"charge": "+1", "start": {"hydrogen_is": "a hydroxyl", "hydrogen": [{"nearest_O_Å": 0.985, "next_O_Å": 1.85, "between_those_O_Å": 2.76, "nearest_O's_metals": "Sn at 2.02 Å (5 O), Zn at 2.02 Å (4 O)", "Bader_charge_e": 0.63}]}, "search": "32 relaxations at neighbouring places, 53 NEBs and 71 saddles", "hops": [{"hop": "the proton moves to another O", "saddles_on_the_way": 1, "H_moves_Å": [1.86], "film's_change": {"furthest_move": "Zn by 0.71 Å", "move_over_0.5_Å": "1 Zn", "bonds_broken": "1 Zn–O", "bonds_made": "2 Zn–O"}, "saddle": {"its_unstable_mode_moves_most": "H", "hydrogen": [{"nearest_O_Å": 1.174, "next_O_Å": 1.27, "between_those_O_Å": 2.39, "nearest_O's_metals": "Zn at 1.91 Å (4 O), Sn at 1.99 Å (5 O)", "Bader_charge_e": 0.63}], "atoms_within_3.5_Å_of_the_moving_H_xyz": "H 0.00 0.00 0.00; O 1.10 0.15 -0.38; O -0.95 -0.01 0.85; Zn 1.33 1.25 1.16; Zn -1.05 -1.68 1.94; O -2.29 0.16 -1.65; Sn 1.60 0.76 -2.21; Sn -2.68 0.84 0.40; O -0.14 1.99 -2.15; O 0.78 -2.39 1.79; O 1.45 -2.76 -1.11; O -2.34 -2.51 -0.31; O -2.09 2.77 0.29; Sn -2.15 -1.80 -2.07", "imaginary_wavenumber_cm⁻¹": 772}, "end": {"hydrogen_is": "a hydroxyl", "hydrogen": [{"nearest_O_Å": 1.004, "next_O_Å": 1.67, "between_those_O_Å": 2.6, "nearest_O's_metals": "Sn at 2.03 Å (6 O), Zn at 2.04 Å (4 O)", "Bader_charge_e": 0.63}]}, "end_over_the_start_eV": {"r²SCAN": 0.19, "HSE06": 0.18, "DD-PBE0": 0.17, "HISS": 0.17, "HSE06, relaxed": 0.17}, "barrier_eV": {"r²SCAN": 0.35, "HSE06": 0.35, "DD-PBE0": 0.36, "HISS": 0.4, "HSE06, relaxed": 0.35}, "barrier's_range_across_methods": {"eV": 0.05, "percent_of_their_mean": 15}, "zero-point_change_eV": -0.09, "rates": {"100 °C": {"prefactor_THz": 25.0, "log10_of_the_rate_per_second": {"r²SCAN": 8.7, "HSE06": 8.7, "DD-PBE0": 8.6, "HISS": 8.0, "HSE06, relaxed": 8.7}, "range_in_decades": 0.7, "H's_rate_over_D's": 3.9}, "250 °C": {"prefactor_THz": 8.9, "log10_of_the_rate_per_second": {"r²SCAN": 9.6, "HSE06": 9.6, "DD-PBE0": 9.5, "HISS": 9.1, "HSE06, relaxed": 9.6}, "range_in_decades": 0.5, "H's_rate_over_D's": 2.7}, "400 °C": {"prefactor_THz": 5.2, "log10_of_the_rate_per_second": {"r²SCAN": 10.1, "HSE06": 10.1, "DD-PBE0": 10.0, "HISS": 9.7, "HSE06, relaxed": 10.1}, "range_in_decades": 0.4, "H's_rate_over_D's": 2.2}}}, {"hop": "the proton moves to another O", "saddles_on_the_way": 2, "H_moves_Å": [3.49], "film's_change": {"furthest_move": "O by 0.86 Å", "move_over_0.5_Å": "1 O and 1 Zn", "bonds_made": "2 Zn–O"}, "saddle": {"its_unstable_mode_moves_most": "H", "hydrogen": [{"nearest_O_Å": 1.167, "next_O_Å": 1.27, "between_those_O_Å": 2.4, "nearest_O's_metals": "Zn at 1.99 Å (4 O), Sn at 2.01 Å (5 O), Zn at 2.28 Å (5 O)", "Bader_charge_e": 0.6}], "atoms_within_3.5_Å_of_the_moving_H_xyz": "H 0.00 0.00 0.00; O -0.38 -1.03 -0.40; O 0.72 0.83 0.65; Zn 1.53 -1.12 0.83; Zn -1.59 -1.08 1.18; Zn 1.08 1.87 -0.95; Sn -0.45 -0.96 -2.41; O 0.17 -1.60 2.12; O 0.32 0.83 -2.60; O -1.66 0.51 2.34; Sn -0.17 2.00 2.13; O -1.60 2.63 0.77; O -2.29 0.13 -2.24; Zn -1.52 1.92 -2.37; O 1.23 -2.22 -2.35", "imaginary_wavenumber_cm⁻¹": 635}, "end": {"hydrogen_is": "a hydroxyl", "hydrogen": [{"nearest_O_Å": 0.984, "next_O_Å": 1.77, "between_those_O_Å": 2.66, "nearest_O's_metals": "Zn at 1.97 Å (4 O), Sn at 2.10 Å (6 O), Zn at 2.45 Å (5 O)", "Bader_charge_e": 0.59}]}, "end_over_the_start_eV": {"r²SCAN": 0.25, "HSE06": 0.29, "DD-PBE0": 0.29, "HISS": 0.34, "HSE06, relaxed": 0.29}, "barrier_eV": {"r²SCAN": 0.55, "HSE06": 0.6, "DD-PBE0": 0.62, "HISS": 0.7, "HSE06, relaxed": 0.6}, "barrier's_range_across_methods": {"eV": 0.15, "percent_of_their_mean": 24}, "zero-point_change_eV": -0.11, "other_saddles_that_slow_it": [{"over_r²SCAN's_highest_eV": {"r²SCAN": 0.0, "HSE06": -0.01, "DD-PBE0": -0.02, "HISS": -0.07}, "imaginary_wavenumber_cm⁻¹": 255, "zero-point_change_eV": -0.01, "prefactor_THz": {"100 °C": 2.0, "250 °C": 2.1, "400 °C": 2.2}}], "rates": {"100 °C": {"prefactor_THz": 62.0, "log10_of_the_rate_per_second": {"r²SCAN": 4.9, "HSE06": 4.3, "DD-PBE0": 4.3, "HISS": 3.7, "HSE06, relaxed": 4.3}, "range_in_decades": 1.2, "H's_rate_over_D's": 1.3}, "250 °C": {"prefactor_THz": 26.0, "log10_of_the_rate_per_second": {"r²SCAN": 7.0, "HSE06": 6.6, "DD-PBE0": 6.6, "HISS": 6.1, "HSE06, relaxed": 6.6}, "range_in_decades": 0.9, "H's_rate_over_D's": 1.3}, "400 °C": {"prefactor_THz": 16.0, "log10_of_the_rate_per_second": {"r²SCAN": 8.2, "HSE06": 7.8, "DD-PBE0": 7.8, "HISS": 7.5, "HSE06, relaxed": 7.9}, "range_in_decades": 0.7, "H's_rate_over_D's": 1.3}}, "notes": ["Its rates, and H's over D's (in r²SCAN), count the other saddle given too, while the barrier and the prefactor beside them are those of r²SCAN's highest alone. A height over it is from single points at both saddles, as the search left them, with spin tested only at a narrow gap. Relaxed HSE06 takes HSE06's."]}, {"hop": "the proton moves to another O", "saddles_on_the_way": 1, "H_moves_Å": [1.17], "film's_change": {"furthest_move": "O by 1.23 Å", "move_over_0.5_Å": "3 O and 1 Zn", "bonds_broken": "1 Zn–O", "bonds_made": "2 Zn–O"}, "saddle": {"its_unstable_mode_moves_most": "H", "hydrogen": [{"nearest_O_Å": 1.233, "next_O_Å": 1.25, "between_those_O_Å": 2.45, "nearest_O's_metals": "Zn at 1.96 Å (4 O), Sn at 2.03 Å (5 O), Zn at 2.20 Å (5 O)", "Bader_charge_e": 0.63}], "atoms_within_3.5_Å_of_the_moving_H_xyz": "H 0.00 0.00 0.00; O -0.28 -0.87 0.83; O 0.37 1.07 -0.53; O 0.49 -1.72 -1.49; Zn -0.40 2.11 0.97; Sn 1.13 -0.65 2.28; Zn 2.16 -0.86 -1.22; Zn -0.20 -2.66 0.05; O -2.19 1.28 0.91; O 1.25 1.33 2.14; O 2.64 -0.77 0.79; Zn -2.16 -0.45 1.89; Sn 0.56 1.75 -2.40; Zn 2.61 2.05 0.91; O 2.33 0.61 -2.48; O -0.62 -0.69 3.36", "imaginary_wavenumber_cm⁻¹": 1067}, "end": {"hydrogen_is": "a hydroxyl", "hydrogen": [{"nearest_O_Å": 0.982, "next_O_Å": 2.03, "between_those_O_Å": 2.57, "nearest_O's_metals": "Zn at 1.98 Å (4 O), Sn at 2.09 Å (5 O), Zn at 2.21 Å (5 O)", "Bader_charge_e": 0.62}]}, "end_over_the_start_eV": {"r²SCAN": 0.25, "HSE06": 0.29, "DD-PBE0": 0.3, "HISS": 0.36, "HSE06, relaxed": 0.29}, "barrier_eV": {"r²SCAN": 0.61, "HSE06": 0.68, "DD-PBE0": 0.7, "HISS": 0.81, "HSE06, relaxed": 0.68}, "barrier's_range_across_methods": {"eV": 0.21, "percent_of_their_mean": 30}, "zero-point_change_eV": -0.15, "rates": {"100 °C": {"prefactor_THz": 1900.0, "log10_of_the_rate_per_second": {"r²SCAN": 7.1, "HSE06": 6.1, "DD-PBE0": 5.8, "HISS": 4.3, "HSE06, relaxed": 6.1}, "range_in_decades": 2.8, "H's_rate_over_D's": 5.4}, "250 °C": {"prefactor_THz": 430.0, "log10_of_the_rate_per_second": {"r²SCAN": 8.8, "HSE06": 8.1, "DD-PBE0": 7.9, "HISS": 6.8, "HSE06, relaxed": 8.1}, "range_in_decades": 2.0, "H's_rate_over_D's": 3.2}, "400 °C": {"prefactor_THz": 210.0, "log10_of_the_rate_per_second": {"r²SCAN": 9.8, "HSE06": 9.2, "DD-PBE0": 9.1, "HISS": 8.2, "HSE06, relaxed": 9.2}, "range_in_decades": 1.5, "H's_rate_over_D's": 2.5}}}]}, {"charge": "−1", "start": {"hydrogen_is": "H on metal", "hydrogen": [{"nearest_O_Å": 2.502, "its_metals": "Sn at 1.75 Å (5 O)", "Bader_charge_e": -0.4}]}, "search": "22 relaxations at neighbouring places, 13 NEBs and 23 saddles", "ionising": "It can give electrons to the conduction band, as it becomes a hydroxyl. In r²SCAN the lowest such way found has its top 0.70 eV over the start. That is only an upper bound, and has no rate, since the band lies well over its true edge at this k-point.", "hops": [{"hop": "H moves among the metals", "saddles_on_the_way": 1, "H_moves_Å": [2.86], "film's_change": {"furthest_move": "O by 1.72 Å", "move_over_0.5_Å": "1 O and 1 Zn", "bonds_broken": "1 Zn–O", "bonds_made": "1 Sn–O"}, "saddle": {"its_unstable_mode_moves_most": "H", "hydrogen": [{"nearest_O_Å": 2.376, "its_metals": "Zn at 1.76 Å (4 O), Zn at 2.18 Å (4 O), Sn at 2.22 Å (6 O)", "Bader_charge_e": -0.45}], "atoms_within_3.5_Å_of_the_moving_H_xyz": "H 0.00 0.00 0.00; Zn 1.32 1.10 0.39; Zn -1.46 1.62 0.11; Sn -1.79 -1.31 -0.08; O -1.86 0.12 1.48; O 0.18 -2.43 0.02; O 0.16 2.54 -0.41; O -2.09 0.52 -1.43; O 2.36 -0.18 1.53; Sn 1.57 -2.05 1.37; O 0.80 -1.05 -2.62; O 2.43 1.24 -1.32; Zn -0.68 0.04 3.02; O 0.23 -1.67 2.84; Sn -0.93 -0.23 -3.18; O -1.76 -1.95 -2.08; Zn 0.95 2.38 -2.19; Zn 0.73 -2.88 -1.82", "imaginary_wavenumber_cm⁻¹": 91}, "end": {"hydrogen_is": "H on metal", "hydrogen": [{"nearest_O_Å": 2.328, "its_metals": "Zn at 1.70 Å (4 O), Zn at 1.73 Å (4 O), Zn at 2.08 Å (4 O)", "Bader_charge_e": -0.46}]}, "end_over_the_start_eV": {"r²SCAN": 0.33, "HSE06": 0.44, "DD-PBE0": 0.44, "HISS": 0.47, "HSE06, relaxed": 0.43}, "barrier_eV": {"r²SCAN": 0.65, "HSE06": 0.78, "DD-PBE0": 0.79, "HISS": 0.9, "HSE06, relaxed": 0.77}, "barrier's_range_across_methods": {"eV": 0.25, "percent_of_their_mean": 32}, "zero-point_change_eV": -0.06, "rates": {"100 °C": {"prefactor_THz": 52.0, "log10_of_the_rate_per_second": {"r²SCAN": 4.9, "HSE06": 3.2, "DD-PBE0": 3.0, "HISS": 1.5, "HSE06, relaxed": 3.3}, "range_in_decades": 3.4, "H's_rate_over_D's": 1.3}, "250 °C": {"prefactor_THz": 37.0, "log10_of_the_rate_per_second": {"r²SCAN": 7.3, "HSE06": 6.1, "DD-PBE0": 5.9, "HISS": 4.9, "HSE06, relaxed": 6.1}, "range_in_decades": 2.4, "H's_rate_over_D's": 1.2}, "400 °C": {"prefactor_THz": 31.0, "log10_of_the_rate_per_second": {"r²SCAN": 8.6, "HSE06": 7.7, "DD-PBE0": 7.6, "HISS": 6.7, "HSE06, relaxed": 7.7}, "range_in_decades": 1.9, "H's_rate_over_D's": 1.1}}}, {"hop": "from H on metal to a hydroxyl", "saddles_on_the_way": 1, "H_moves_Å": [1.61], "film's_change": {"furthest_move": "O by 1.02 Å", "move_over_0.5_Å": "2 O and 2 Zn", "bonds_broken": "1 Sn–O and 2 Zn–O", "bonds_made": "2 Zn–O"}, "saddle": {"its_unstable_mode_moves_most": "H", "hydrogen": [{"nearest_O_Å": 1.412, "next_O_Å": 2.53, "between_those_O_Å": 2.79, "nearest_O's_metals": "Zn at 2.03 Å (4 O), Sn at 2.15 Å (6 O), Zn at 2.17 Å (4 O)", "its_metals": "Sn at 1.96 Å (5 O)", "Bader_charge_e": 0.03}], "atoms_within_3.5_Å_of_the_moving_H_xyz": "H 0.00 0.00 0.00; O 0.75 -0.03 -1.20; Sn -1.78 -0.23 0.78; Zn 0.91 -2.11 -0.59; O -1.92 -0.81 -1.43; Sn -0.93 0.83 -2.24; O -2.06 1.71 -0.55; O 0.80 -2.42 1.34; Zn 2.64 0.63 -1.50; O -1.61 1.25 2.41; Zn 1.72 2.26 1.49; Zn -1.43 2.73 1.04; Sn 1.85 -1.20 2.43; O -2.13 -1.90 1.86; O 0.35 3.33 0.66; O 2.60 2.25 -0.33; O -0.64 -3.40 -0.52", "imaginary_wavenumber_cm⁻¹": 1212}, "end": {"hydrogen_is": "a hydroxyl", "hydrogen": [{"nearest_O_Å": 0.971, "next_O_Å": 2.96, "between_those_O_Å": 3.02, "nearest_O's_metals": "Zn at 2.04 Å (4 O), Sn at 2.13 Å (6 O)", "Bader_charge_e": 0.53}], "trapped_electrons": {"of_the_highest_filled_level": "Sn with 3 O has 30% (and gains 1.09 e)"}}, "end_over_the_start_eV": {"r²SCAN": -0.25, "HSE06": -0.3, "DD-PBE0": -0.29, "HISS": -0.21, "HSE06, relaxed": -0.3}, "barrier_eV": {"r²SCAN": 0.7, "HSE06": 0.77, "DD-PBE0": 0.81, "HISS": 1.03, "HSE06, relaxed": 0.76}, "barrier's_range_across_methods": {"eV": 0.33, "percent_of_their_mean": 41}, "zero-point_change_eV": -0.09, "rates": {"100 °C": {"prefactor_THz": 920.0, "log10_of_the_rate_per_second": {"r²SCAN": 5.5, "HSE06": 4.6, "DD-PBE0": 4.0, "HISS": 1.1, "HSE06, relaxed": 4.7}, "range_in_decades": 4.5, "H's_rate_over_D's": 3.6}, "250 °C": {"prefactor_THz": 300.0, "log10_of_the_rate_per_second": {"r²SCAN": 7.8, "HSE06": 7.1, "DD-PBE0": 6.7, "HISS": 4.6, "HSE06, relaxed": 7.1}, "range_in_decades": 3.2, "H's_rate_over_D's": 2.2}, "400 °C": {"prefactor_THz": 190.0, "log10_of_the_rate_per_second": {"r²SCAN": 9.1, "HSE06": 8.5, "DD-PBE0": 8.2, "HISS": 6.6, "HSE06, relaxed": 8.6}, "range_in_decades": 2.5, "H's_rate_over_D's": 1.8}}}]}], "note_on_the_runs": "A run of rough relaxations has up to four, with the time of all and the steps of the longest.", "run_times": ["rough r²SCAN relaxations of a search, in our DFT code, 15 runs (155 atoms): 182 to 945 s each on 4 vCPUs (AMD EPYC, Intel Xeon).", "rough r²SCAN bands, with their saddles and descents, in our DFT code, 66 runs (155 atoms): 195 to 5,056 s each on 4 vCPUs (AMD EPYC, AMD EPYC 9755, Intel Xeon).", "r²SCAN saddle search and single point, in our DFT code, 6 runs (155 atoms): 175 to 354 s each on 8 vCPUs (AMD EPYC, Intel Xeon).", "single points in HSE06, DD-PBE0, HISS, with the search for lower states, in our DFT code, 10 runs (155 atoms): 35 to 73 s each on one H100.", "HSE06 saddle search and single point, in our DFT code, 5 runs (155 atoms): 27 to 43 s each on one H100.", "r²SCAN relaxation and single point, in our DFT code, 5 runs (155 atoms): 144 to 558 s each on 8 vCPUs (AMD EPYC, Intel Xeon).", "HSE06 relaxation and single point, in our DFT code, 5 runs (155 atoms): 20 to 37 s each on one H100.", "the whole cell's rough r²SCAN force constants, by finite differences, in our DFT code, 8 runs (155 atoms): 147 to 231 s each on one H100.", "single points in r²SCAN, HSE06, DD-PBE0, HISS, with the search for lower states, in our DFT code, 2 runs (155 atoms): 39 to 71 s each on one H100."]}